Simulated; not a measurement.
{"formula": "CsMgF3", "space_group": "Pm-3m", "property": "orbital make-up of the electronic states", "method": {"name": "r²SCAN, with Löwdin's projections of the states", "program": "our DFT code", "known_error": "In our tests on 61 crystals, our DFT code and VASP agreed within 0.05 eV on a centre and 1 point on a share nine times in ten, but another choice of orbitals often changes a share by 10 to 60% of itself, and typically moves a centre by 0.1 eV, or by 0.3 for an early metal's d and 0.7 for a metal's p."}, "notes": ["Our DFT code projects the states on free atoms' orbitals, made orthogonal by Löwdin's method, and our own script averages over energy, so counts and shares are approximate.", "A shell's centre is the mean energy of the middle 80% of its filled states, over all its element's atoms, and its marks are the means around their 10% and 90% points. Its count includes its share of the bonds, so a formally empty shell has one too.", "What a shell has below the lowest energy that is counted, as in the 2s bands of N, O and F, is left out, so its count can be short.", "Energies are from the valence-band top, and states are counted down to −12 eV, or −17 for Cs 5p. A shell may have gaps between its marks, so its centre is a mean and needn't be a level. Weight in a distant band can pull a mark far out, and the centre too.", "The shares of the highest filled and the lowest empty state are means over any states that are degenerate with them. Those within 0.3 eV can differ, since a flatter band nearby can outweigh that state.", "The empty d shell of Cs isn't projected on, so the other atoms' shares take in part of that weight.", "These states are calculated without spin–orbit coupling, which would split Cs 5p.", "The remaining notes are on the crystal's structure and ground state.", "A real form can lie above another if it is made at high pressure or temperature. DFT can also misrank two forms, as r²SCAN puts rutile above anatase, and hcp Co above bcc.", "The gap of a halide in r²SCAN is typically 25 to 35% too narrow, by our tests."], "caution": "Some of these results are doubtful; see the notes after them.", "structure": {"cell": {"a": 4.193}, "sites": [["Cs", "1a", 0, 0, 0], ["Mg", "1b", 0.5, 0.5, 0.5], ["F", "3c", 0, 0.5, 0.5]], "relaxed_in": "r²SCAN", "starting_structure": "a calculated one from the Materials Project"}, "values": {"filled_shells": {"Cs 5p": {"electrons_per_atom": 5.9, "centre_eV": -3.69, "lower_mark_eV": -4.5, "upper_mark_eV": -0.7}, "F 2p": {"electrons_per_atom": 5.8, "centre_eV": -1.14, "lower_mark_eV": -3.0, "upper_mark_eV": -0.2}}, "shares_within_0.3_eV_of_the_valence_band_top_percent": {"F 2p": 84, "the rest": 16}, "shares_within_0.3_eV_of_the_conduction_band_bottom_percent": {"F 2p": 1, "the rest": 99}, "shares_of_the_highest_filled_state_percent": {"F 2p": 84, "the rest": 16}, "shares_of_the_lowest_empty_state_percent": {"the rest": 100}}, "ground_state": {"method": "r²SCAN", "program": "our DFT code", "energy_above_hull_meV_per_atom": 48, "magnetic_order": "none"}, "notes_on_the_results": {"notes": ["The highest energy at which Cs 5p holds most of the states is −3.43 eV, with no empty range between that and the next filled states.", "The rest of the states lies in shells that aren't named, such as most elements' outer s, or in no orbital, as between the atoms. At the conduction-band bottom it is so large that the named shells are a poor description. Most metals' empty p shells aren't projected on, so their neighbours' counts and shares take in part of that weight.", "The remaining notes are on the crystal's structure and ground state.", "Another structure of this formula, one from Alexandria in space group R-3m, lies 47 meV per atom below the crystal."]}, "run_times": {"this_property": ["Our DFT code, r²SCAN single point with density of states (5 atoms, 6×6×6 k-mesh, 13×13×13 k-mesh for the density of states): 6 s on 4 vCPUs (AMD EPYC)."]}}